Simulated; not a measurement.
{"formula": "PdCuSn4", "space_group": "I4/mcm", "property": "relaxed structure and formation energy", "method": {"name": "r²SCAN", "program": "dft", "known_error": "On alloys and other crystals with few anions or none in our tests, it missed measured formation enthalpies by 0.05 eV per atom and volumes by 1.5% on average. Its competing phases and elements may have used any of our builds. Put on one zero, their energies agreed within 0.13 meV per atom in nine of ten, but about one magnetic run in fifty ended in another state."}, "notes": ["A learned potential took the relaxation's first steps, and DFT finished it. No distortion of lower symmetry was looked for, except any that an order of spins or orbitals brings, so the crystal may be unstable against one.", "The values with spin–orbit coupling rest on a further run, with no atom moved. All the others leave it out.", "The hull is built from a list of measured and predicted phases of these elements, in the same method. Most of those were relaxed by a learned potential and then loosely by DFT, which in a few left the potential's cell as it was.", "In our tests the cohesive energies of 22 transition metals missed by 0.4 eV per atom on average, and a compound carries its elements' errors in proportion.", "The states at the Fermi level are averaged over about 0.1 eV.", "The formation energy is relative to fcc Pd (ferromagnetic in r²SCAN, unlike the real metal; the moments lower that metal by about 10 meV per Pd atom), fcc Cu and grey Sn.", "Our list of phases has no other structure of this formula, so none was compared.", "r²SCAN puts grey tin, the reference for Sn, about 0.1 eV per atom too far below white tin, the metal (against the real difference in Mehl et al., arXiv:2010.07168). So a metal's formation energy can be about 0.1 eV too high for each Sn atom, as our fit to measured intermetallics also finds, with a wide scatter. That changes its energy above the hull only where elemental Sn is a competing phase."], "values": {"formation_energy_eV_per_atom": -0.044, "energy_above_hull_meV_per_atom": 125, "cohesive_energy_eV_per_atom": 3.55, "band_gap_eV": 0.0, "states_at_fermi_level_per_eV_per_atom": 0.36, "unenhanced_sommerfeld_coefficient_mJ_per_K2_per_mol_of_atoms": 0.84, "density_g_per_cm3": 8.39, "volume_Å3_per_atom": 21.27, "magnetic_order": "none", "formation_energy_with_spin_orbit_eV_per_atom": -0.038, "band_gap_with_spin_orbit_eV": 0.0, "states_at_fermi_level_with_spin_orbit_per_eV_per_atom": 0.36, "dimensions_of_bonding": 3, "is_polar": false, "nearest_neighbours_Å": {"Pd–Sn": 2.85, "Cu–Sn": 2.9}, "neighbours": {"Pd": "8 Sn at 2.85 Å and 2 Cu at 2.92 Å", "Cu": "8 Sn at 2.90 Å and 2 Pd at 2.92 Å", "Sn": "2 Pd at 2.85 Å, 2 Cu at 2.90 Å and 9 Sn at 3.02 to 3.53 Å"}, "lowest_mixture_of_other_formulas": [{"formula": "PdSn2", "space_group": "Fm-3m", "share_of_atoms": 0.5, "formation_energy_eV_per_atom": -0.338, "structure_is_by_analogy": true}, {"formula": "Sn", "share_of_atoms": 0.333}, {"formula": "Cu", "share_of_atoms": 0.167}], "energy_above_that_mixture_meV_per_atom": 125}, "structure": {"cell": {"a": 6.61, "c": 11.683}, "sites": [["Pd", "4a", 0, 0, 0.25], ["Cu", "4c", 0, 0, 0], ["Sn", "16l", 0.1616, 0.6616, 0.1296]], "relaxed_in": "r²SCAN", "before_relaxation": {"source": "a calculated one from the Alexandria database", "space_group": "I4/mcm", "cell": {"a": 6.673, "c": 11.865}, "sites": [["Pd", "4a", 0, 0, 0.25], ["Cu", "4c", 0, 0, 0], ["Sn", "16l", 0.1633, 0.6633, 0.1297]]}}, "notes_on_the_results": {"notes": ["The PdSn₂ in the mixture lies 7 meV per atom below a measured form, which is in space group I4_1/acd (COD 1536200).", "No lower state came from starting with parallel or opposed spins."]}, "run_times": {"relaxation_and_ground_state": ["The learned potential PET-MAD, first guess at the structure, which DFT may not use (12 atoms): 15 s on 4 vCPUs (AMD EPYC).", "r²SCAN single point, 8 runs (12 atoms): from 9 s (128 k-points, light settings) to 43 s (147 k-points, spin-polarised, light settings) on 4 vCPUs (Intel Xeon), summing to 3.2 min.", "r²SCAN single point, 4 runs (24 atoms, 64 k-points, spin-polarised, light settings): 10 to 20 s each on 16 vCPUs, summing to 63 s.", "r²SCAN relaxation, 2 runs (12 atoms, 5 steps): 11 s (432 k-points) and 14 s (144 k-points) on 16 vCPUs.", "r²SCAN single point with band energies (12 atoms, 200 k-points, bands at 90 k-points): 8 s on 16 vCPUs (AMD EPYC).", "r²SCAN single point with density of states (12 atoms, 75 k-points, 600-point k-mesh for the density of states): 34 s on 4 vCPUs (Intel Xeon).", "r²SCAN+SOC single point with density of states (12 atoms, 75 k-points, 600-point k-mesh for the density of states): 41 s on 16 vCPUs (Intel Xeon).", "Together these used 53 vCPU-minutes."]}}